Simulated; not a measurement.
{"formula": "Tl2RuBr6", "space_group": "P4/mnc", "property": "relaxed structure and formation energy", "method": {"name": "r²SCAN+rVV10", "program": "our DFT code"}, "notes": ["A learned potential took the relaxation's first steps, and DFT finished it. No distortion of lower symmetry was looked for, except any that an order of spins or orbitals brings, so the crystal may be unstable against one.", "The values with spin–orbit coupling rest on a further run, with no atom moved and the spins started along c. All the others leave it out. In our tests on six compounds, our DFT code and VASP differed by 0.01 eV per atom on average in the coupling's effect on the formation energy.", "The hull is built from a list of measured and predicted phases of these elements, in the same method. Most of those were relaxed by a learned potential and then loosely by DFT, which in a few left the potential's cell as it was.", "In our tests the cohesive energies of 22 transition metals missed by 0.4 eV per atom on average, and a compound carries its elements' errors in proportion.", "Without spin–orbit coupling, which lowers free atoms of Tl, Pb, Bi and Po, the cohesive energy is too high.", "A label such as Br1 counts that element's sites, in the structure's order.", "The formation energy is relative to hcp Tl, hcp Ru and solid Br₂.", "Its gap is called direct or indirect in the zone of the magnetic cell, which is twice as large as the crystal's primitive cell and folds its bands.", "Without a U, the gap in r²SCAN+rVV10 of a compound with moments on an open d shell can be several times too narrow.", "The magnetic orders were compared without spin–orbit coupling, which is strong on Ru, and can change which is lowest.", "r²SCAN+rVV10 can choose the wrong magnetic order, or give one to a crystal that really has none."], "caution": "Some of these results are doubtful; see the notes after them.", "structure": {"cell": {"a": 6.996, "c": 10.7}, "sites": [["Tl", "4d", 0, 0.5, 0.25], ["Ru", "2a", 0, 0, 0], ["Br", "4e", 0, 0, 0.234], ["Br", "8h", 0.2082, 0.286, 0]], "relaxed_in": "r²SCAN+rVV10", "before_relaxation": {"source": "a calculated one from the Alexandria database", "space_group": "P2_1/c", "cell": {"a": 7.377, "b": 7.661, "c": 12.696, "beta": 125.24}, "sites": [["Tl", "4e", 0.2664, 0.0675, 0.7517], ["Ru", "2a", 0, 0, 0], ["Br", "4e", 0.174, 0.0051, 0.2376], ["Br", "4e", 0.2218, 0.7329, 0.0297], ["Br", "4e", 0.3064, 0.1905, 0.0338]]}}, "values": {"formation_energy_eV_per_atom": -0.68, "energy_above_hull_meV_per_atom": 0, "cohesive_energy_eV_per_atom": 2.93, "band_gap_eV": 0.38, "gap_is_direct": false, "least_direct_gap_eV": 0.45, "density_g_per_cm3": 6.27, "volume_Å3_per_atom": 29.1, "magnetic_order": "antiferromagnetic", "kind_of_order_is_decided_in_this_method": true, "net_moment_μB_per_formula_unit": 0.0, "formation_energy_with_spin_orbit_eV_per_atom": -0.639, "band_gap_with_spin_orbit_eV": 0.36, "dimensions_of_bonding": 3, "is_polar": false, "nearest_neighbours_Å": {"Ru–Br": 2.47, "Tl–Br": 3.39}, "neighbours": {"Tl": "12 Br (4 at 3.39, 4 at 3.50 and 4 at 3.91 Å)", "Ru": "6 Br (4 at 2.47 and 2 at 2.50 Å) [RuBr₆ octahedron]", "Br1": "1 Ru at 2.50 Å and 4 Tl at 3.50 Å", "Br2": "1 Ru at 2.47 Å and 4 Tl (2 at 3.39 and 2 at 3.91 Å)"}, "lowest_mixture_of_other_formulas": [{"formula": "Tl3Ru2Br9", "space_group": "P6_3/mmc", "share_of_atoms": 0.778, "formation_energy_eV_per_atom": -0.662, "structure_is_by_analogy": true}, {"formula": "TlBr3", "space_group": "C2/m", "share_of_atoms": 0.222, "formation_energy_eV_per_atom": -0.577, "structure_is_by_analogy": true}], "energy_above_that_mixture_meV_per_atom": -37}, "notes_on_the_results": {"notes": ["The crystal's relaxation moved far from the starting structure.", "The crystal's relaxation began in space group P2_1/c with 18 atoms in the primitive cell, and ended within 0.03 Å of the higher symmetry of space group P4/mnc.", "Through its 12 Br, Tl shares faces with 6 Tl and 4 Ru, and corners with 12 Tl. Through its 6 Br, Ru shares faces with 8 Tl.", "Another structure of this formula, one from Alexandria in space group P2_1/c, lies 3 meV per atom above the crystal, which counts as a tie, and has nearly the same volume.", "In its magnetic order, a distortion strains the crystal by up to 0.5% and shifts atoms by up to 0.01 Å, which is averaged out in the structure that is given.", "Spin–orbit coupling changes the gap by at most a third, and on average narrows the direct gaps by under a third of the least one, so the bands are taken not to be inverted by it. Its band edges weren't searched for again with spin–orbit coupling, so its gap with that may be too wide."], "on_the_method": {"known_error": "On compounds with a large volume per atom in our tests, it missed measured formation enthalpies by 0.06 eV per atom and volumes by 1.7% on average. Its competing phases and elements may have used any of our builds. Put on one zero, their energies agreed within 0.13 meV per atom in nine of ten, but about one magnetic run in fifty ended in another state."}}, "run_times": {"relaxation_and_ground_state": ["The learned potential PET-MAD, first guess at the structure, which DFT may not use (18 atoms): 9 s on 4 vCPUs (AMD EPYC).", "Our DFT code, r²SCAN+rVV10 single point, 22 runs: from 9 s (18 atoms, 60 k-points, light settings) to 2.2 min (36 atoms, 32 k-points, spin-polarised, light settings) on 16 vCPUs (Intel Xeon), summing to 16 min.", "Our DFT code, r²SCAN+rVV10 relaxation, 8 runs (spin-polarised): from 58 s (18 atoms, 72 k-points, 4 steps) to 15 min (36 atoms, 90 k-points, 4 steps) on 16 vCPUs (Intel Xeon), summing to 29 min.", "Our DFT code, r²SCAN+rVV10 single point with band energies, 3 runs (36 atoms, spin-polarised): from 48 s (16 k-points, bands at 15 k-points) to 11 min (96 k-points, bands at 89 k-points) on 16 vCPUs (Intel Xeon), summing to 16 min.", "Our DFT code, r²SCAN+rVV10+SOC single point with band energies (36 atoms, 16 k-points, bands at 15 k-points): 4.0 min on 16 vCPUs (Intel Xeon).", "Together these used 17 vCPU-hours."]}}